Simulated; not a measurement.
{"formula": "Co7B3", "space_group": "P6_3mc", "property": "relaxed structure and formation energy", "method": {"name": "r²SCAN", "program": "dft", "known_error": "On magnetic metals in our tests, it missed measured formation enthalpies by 0.08 eV per atom and volumes by 2% on average. Its competing phases and elements may have used any of our builds. Put on one zero, their energies agreed within 0.13 meV per atom in nine of ten, but about one magnetic run in fifty ended in another state."}, "notes": ["A learned potential took the relaxation's first steps, and DFT finished it. No distortion of lower symmetry was looked for, except any that an order of spins or orbitals brings, so the crystal may be unstable against one.", "The hull is built from a list of measured and predicted phases of these elements, in the same method. Most of those were relaxed by a learned potential and then loosely by DFT, which in a few left the potential's cell as it was.", "In our tests the cohesive energies of 22 transition metals missed by 0.4 eV per atom on average, and a compound carries its elements' errors in proportion.", "The states at the Fermi level are averaged over about 0.1 eV.", "A label such as Co1 counts that element's sites, in the structure's order.", "Our list of phases has no other structure of this formula, so none was compared.", "r²SCAN puts the magnetic metals Cr, Fe and Co too low in energy beside many of their compounds, so one that has been made can seem unstable, most of all where that element is among its competing phases. In our tests, the formation energies of CoSb, Co₂P, Zr₂Co, HfCo₂, FeGe, FeSi and Cr₃Si lay about 0.1 to 0.2 eV per atom above measured ones, but those of Pt's alloys with Cr or Fe (CrPt₃, FePt, FePt₃ and Fe₃Pt) lay about as far below.", "r²SCAN can give a metal moments that are too large, or that the real one lacks, and can choose the wrong order."], "structure": {"cell": {"a": 6.962, "c": 4.285}, "sites": [["Co", "2b", "1/3", "2/3", 0], ["Co", "6c", 0.1234, 0.8766, 0.2074], ["Co", "6c", 0.4596, 0.5404, 0.4911], ["B", "6c", 0.1882, 0.8118, 0.7694]], "relaxed_in": "r²SCAN", "before_relaxation": {"source": "a guess, made by putting other elements into another crystal's structure, and relaxing or resizing it with learned potentials", "space_group": "P6_3mc", "cell": {"a": 6.882, "c": 4.351}, "sites": [["Co", "2b", "1/3", "2/3", 0], ["Co", "6c", 0.1235, 0.8765, 0.1942], ["Co", "6c", 0.4586, 0.5414, 0.4869], ["B", "6c", 0.1887, 0.8113, 0.7703]]}}, "values": {"formation_energy_eV_per_atom": -0.134, "energy_above_hull_meV_per_atom": 38, "cohesive_energy_eV_per_atom": 5.3, "band_gap_eV": 0.0, "states_at_fermi_level_per_eV_per_atom": 0.5, "unenhanced_sommerfeld_coefficient_mJ_per_K2_per_mol_of_atoms": 1.18, "density_g_per_cm3": 8.22, "volume_Å3_per_atom": 8.99, "magnetic_order": "ferromagnetic", "kind_of_order_is_decided_in_this_method": true, "net_moment_μB_per_formula_unit": 9.55, "dimensions_of_bonding": 3, "is_polar": true, "nearest_neighbours_Å": {"Co–B": 2.01}, "neighbours": {"Co1": "3 B at 2.01 Å and 12 Co at 2.50 to 2.68 Å", "Co2": "4 B (2 at 2.01, 1 at 2.03 and 1 at 2.53 Å) and 11 Co at 2.52 to 2.68 Å", "Co3": "4 B (2 at 2.03 and 2 at 2.41 Å, the nearest two 96° apart) and 11 Co at 2.35 to 2.68 Å", "B": "9 Co (6 at 2.01 to 2.03 and 3 at 2.41 to 2.53 Å)"}, "lowest_mixture_of_other_formulas": [{"formula": "CoB", "space_group": "Pnma", "share_of_atoms": 0.6, "formation_energy_eV_per_atom": -0.287, "structure_is_from": "the Materials Project"}, {"formula": "Co", "share_of_atoms": 0.4}], "energy_above_that_mixture_meV_per_atom": 38}, "notes_on_the_results": {"notes": ["The formation energy is relative to ferromagnetic fcc Co (lower in r²SCAN than its usual form) and α-rhombohedral B.", "The relaxed crystal is itself among the listed phases, one built by analogy with a form of Rh₇B₃."]}, "run_times": {"relaxation_and_ground_state": ["The learned potential PET-OMat, first guess at the structure, which DFT may not use (20 atoms): 8 s on 4 vCPUs (Intel Xeon).", "r²SCAN single point, 2 runs (20 atoms): 20 s (324 k-points, light settings) and 27 s (96 k-points, spin-polarised) on 4 vCPUs (AMD EPYC).", "r²SCAN single point, 13 runs (spin-polarised): from 15 s (20 atoms, 324 k-points, light settings) to 7.8 min (80 atoms, 108 k-points, light settings) on 16 vCPUs (AMD EPYC), summing to 13 min.", "r²SCAN relaxation, 3 runs (20 atoms, spin-polarised): from 31 s (324 k-points, 6 steps) to 50 s (243 k-points, 7 steps) on 16 vCPUs (AMD EPYC), summing to 2.1 min.", "r²SCAN single point (20 atoms, 324 k-points, spin-polarised, light settings): 5.7 min on 16 vCPUs (AMD EPYC).", "r²SCAN single point with band energies (20 atoms, 588 k-points, bands at 130 k-points, spin-polarised): 53 s on 16 vCPUs (AMD EPYC).", "Together these used 5.8 vCPU-hours."]}}